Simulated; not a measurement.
{"formula": "SrLa2Zn9", "space_group": "R-3m", "property": "electric field gradients and quadrupole couplings", "method": {"name": "r²SCAN", "program": "dft", "known_error": "In our tests on 74 crystals, 83 quadrupole couplings of various elements lay typically 10% from the measured ones, and within 25% four times in five, though small ones can be far off."}, "notes": ["The gradients are for atoms at rest. Vzz is the tensor's principal value of largest size. A coupling is the size of eQVzz/h, for the isotope's tabulated quadrupole moment Q (Stone, IAEA, INDC(NDS)-0833, 2021). A site's number counts its element's sites in the structure's order."], "caution": "Some of these results are doubtful; see the notes after them.", "values": {"sites": {"Sr": {"Vzz_1e21_V_per_m2": 3.85, "asymmetry": 0.0, "isotope": "87Sr", "quadrupole_coupling_size_MHz": 28.4, "highest_NQR_line_MHz": 4.73}, "La": {"Vzz_1e21_V_per_m2": -6.29, "asymmetry": 0.0, "Vzz_axis": "along c", "isotope": "139La", "quadrupole_coupling_size_MHz": 31.3, "highest_NQR_line_MHz": 6.71}, "Zn1": {"Vzz_1e21_V_per_m2": 2.39, "asymmetry": 0.0, "isotope": "67Zn", "quadrupole_coupling_size_MHz": 7.04, "highest_NQR_line_MHz": 2.11}, "Zn2": {"Vzz_1e21_V_per_m2": -3.32, "asymmetry": 0.0, "isotope": "67Zn", "quadrupole_coupling_size_MHz": 9.78, "highest_NQR_line_MHz": 2.94}, "Zn3": {"Vzz_1e21_V_per_m2": 1.47, "asymmetry": 0.95, "isotope": "67Zn", "quadrupole_coupling_size_MHz": 4.35, "highest_NQR_line_MHz": 1.16}}}, "structure": {"cell": {"a": 5.577, "c": 26.286}, "sites": [["Sr", "3a", 0, 0, 0], ["La", "6c", 0, 0, 0.1456], ["Zn", "3b", 0, 0, 0.5], ["Zn", "6c", 0, 0, 0.3349], ["Zn", "18h", 0.1658, 0.8342, 0.2533]], "relaxed_in": "r²SCAN", "starting_structure": "a calculated one from the Alexandria database"}, "ground_state": {"method": "r²SCAN", "program": "dft", "energy_above_hull_meV_per_atom": 65, "magnetic_order": "none"}, "notes_on_the_results": {"notes": ["At Sr, Zn1, Zn2 and Zn3, a coarser mesh of k-points may change the gradient by up to a quarter, or by 0.04 × 10²¹ V/m² where it is small.", "Where the asymmetry is near 1, Vzz's sign and axis say little."]}, "run_times": {"this_property": ["r²SCAN single point with electric field gradients (12 atoms, 864 k-points): 16 s on 16 vCPUs (AMD EPYC).", "r²SCAN single point with electric field gradients (12 atoms, 392 k-points): 34 s on 4 vCPUs (Intel Xeon).", "Together these used 6.5 vCPU-minutes."]}}